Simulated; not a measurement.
{"formula": "C2H9ClFeN3O3S", "space_group": "P-1", "property": "magnetic ground state among collinear orders", "method": {"name": "r²SCAN+rVV10", "program": "dft", "known_error": "On insulators without a U in our tests, it told rightly whether a magnet has a net moment or is an antiferromagnet in 124 of 135, missed measured ordered moments by 0.4 μB on average, and gave an order to 9 of 22 that really have none. Its competing phases and elements may have used any of our builds. Put on one zero, their energies agreed within 0.13 meV per atom in nine of ten, but about one magnetic run in fifty ended in another state."}, "caution": "Some of these results are doubtful; see the notes after them.", "structure": {"cell": {"a": 6.464, "b": 7.87, "c": 9.546, "alpha": 106.98, "beta": 90.64, "gamma": 113.1}, "sites": [["Fe", "2i", 0.0329, 0.3408, 0.4465], ["C", "2i", 0.252, 0.6566, 0.2782], ["C", "2i", 0.3349, 0.8683, 0.2849], ["O", "2i", 0.0891, 0.9011, 0.8472], ["O", "2i", 0.1615, 0.3384, 0.9516], ["O", "2i", 0.2059, 0.1784, 0.6149], ["N", "2i", 0.0451, 0.7891, 0.7281], ["N", "2i", 0.1433, 0.263, 0.555], ["N", "2i", 0.2875, 0.8773, 0.1351], ["H", "2i", 0.0772, 0.5715, 0.2234], ["H", "2i", 0.112, 0.806, 0.0986], ["H", "2i", 0.2654, 0.3127, 0.0088], ["H", "2i", 0.247, 0.9429, 0.3583], ["H", "2i", 0.2573, 0.4363, 0.9094], ["H", "2i", 0.3592, 0.5898, 0.2197], ["H", "2i", 0.3478, 1.0216, 0.1376], ["H", "2i", 0.3644, 0.8098, 0.0566], ["H", "2i", 0.5168, 0.9484, 0.323], ["S", "2i", 0.2708, 0.6382, 0.4639], ["Cl", "2i", 0.4709, 0.6836, 0.8479]], "relaxed_in": "r²SCAN+rVV10", "starting_structure": "a measured one from the Crystallography Open Database"}, "values": {"magnetic_order": "none", "kind_of_order_is_decided_in_this_method": true, "net_moment_μB_per_formula_unit": 0.0}, "ground_state": {"method": "r²SCAN+rVV10", "program": "dft", "energy_above_hull_meV_per_atom": 317}, "notes_on_the_results": {"notes": ["Its volume ends 6% smaller than in the measured structure from which it began. The calculation leaves out thermal and zero-point expansion.", "No moments survive from a start with parallel spins.", "In our tests on crystals of molecules, so narrow a gap in r²SCAN+rVV10 was typically 40 to 50% narrower than HSE06's."]}}